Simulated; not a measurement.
{"film": "Ru", "face": "Ru(0001)", "precursor": "Ru(C6H6)(tmm)", "co_reactants": ["HCOOH"], "abbreviations": {"tmm": "trimethylenemethane, C4H6", "C6H6": "benzene, C6H6"}, "about": "A calculated cycle of thermal atomic layer deposition (ALD), in growth on one face of the film itself, so it says nothing of nucleation on another material. Its values are calculated, and use a measurement only where they say so. The precursor and the process may never have been tried, and volatility wasn't calculated. * marks an adsorbed species, (g) a gas and (s) a solid. Formulas show which atoms are joined, and no multiple bonds.", "caveat": "In rev-vdW-DF2's tests of this slab with Cl, CO and an adatom, a finer k-mesh than the energies' moved an energy of adsorption by up to 0.01 eV (0.5%), a wider cell (where the site was the same) by 0.01 eV (0.6%), and more held layers by 0.07 eV (3.3%), where the percentages are of those energies' mean size.", "series": ["Thermal ALD on Ru(0001) with HCOOH, in which the metal's precursor changes", "Thermal ALD on Ru(0001) from Ru(C6H6)(tmm), in which the co-reactant changes", "Thermal ALD from Ru(C6H6)(tmm) and HCOOH, in which the film or its face changes"], "conditions": "Ru(C6H6)(tmm) at 10 Pa for 2 s, then HCOOH at 100 Pa for 10 s, each followed by 5 s in vacuum.", "method": {"slab": "The slab was cut from the crystal at rev-vdW-DF2's lattice (a = 2.711, c = 4.276 Å), and is 6.4 Å thick, with its lowest 50% of atoms held.", "dft": "Plane-wave PAW DFT in our DFT code. Each adsorbed fragment and each step was calculated alone on a slab about 11 to 14 Å wide. Learned potentials proposed poses and paths, and rev-vdW-DF2 gave the structures and the adsorbates' harmonic vibrations. r²SCAN+rVV10, optB88-vdW and RPBE are single points on those. optB88-vdW is close kin to rev-vdW-DF2, so their agreement shows little. RPBE has no dispersion, and can leave a molecule unbound on those structures, which acts as a false barrier to its landing, so its kinetics means little for bulky precursors.", "network": "The steps were listed by rule: the loss of each ligand, the scissions of small fragments, chosen transfers of H and of ligands, and the ways to volatile products. A step outside that list may be faster. A metal complex or silane that any of our cycles doses is taken only in the pose in which it lands, even where a step makes it on the face. Some have a form that is lower by 0.2 to about 2 eV, so such a step can be far too slow. A larger ligand breaks down only by the one or two routes that a rough search with the learned potential PET-MAD found easiest, and takes H in one order. That choice matters: for one Ru precursor, adding other cycles' carbon fragments cut the growth 7 to 600 times, and the precursor's own deposition thousands of times.", "rates": "Harmonic transition-state theory, on the adsorbates' own modes less a saddle's lowest, with those under 50 cm⁻¹ raised to that, and ideal gases with their full entropy. There's no tunnelling, and equivalent paths count once. Diffusion and a molecule's landing in its adsorbed state are assumed to have no barrier. An atom joins or leaves a solid, with no barrier, as a bare adatom. On a flat face a lone one usually lies well above the solid, so the last ligand may leave more easily at a real step or island. A metal atom can also do so with one of the face's O, as at a kink, and in a further run with one halogen. Either can give etching, which may or may not be real. Where DFT's layers of a compound film's own elements, or of Al or Zn, gather into islands, atoms also pass straight between those and the solids, which can speed etching as well as growth, though a step's values are a lone adatom's. Other atoms first have to leave theirs.", "simulation": "Our own mean-field rate equations, with 15 sites a nm² and nothing fitted to measurements, ran from the clean face for up to 100 cycles. Residues can go on building up for thousands, so even a growth that isn't marked as still changing may later fall, or stop. By-products never return, one with a metal, Si or B but no C or H leaves no faster than its vapour pressure in that functional allows (where it isn't also a reactant, and the calculated solids and 100 Pa of O2 can make it up; RPBE's is often many powers of ten above the others', and can give false etching), and the face keeps its structure. In a cycle, residues stay on top and block the face, and a solid that their chemical potentials favour is only noted. The precursor was also run by itself, on the steps that all its cycles on this face share, and once more with its metal's carbides, nitrides, oxides and phosphides free to grow and one atomic layer of the film within reach. Any carbon of its own can also become graphite, with no barrier, in a third such run, and in no other. In those three its own O, and its N except on a nitride, are crowded as its other fragments are. No other solid has a surface of its own, so the model can miss the growth of an oxide that ends a real window. The cycles ended sooner only where they repeated exactly, or were very slow to integrate. Any others are marked as still changing if their deposit varied by over 5% plus 0.005 atoms a nm² in the last 30, unless they swing. A swing's mean can depend on the time steps. Bare foreign adatoms that are under 1e-20 a site name no solid, unless the face also holds islands of them, or bare carbon chains.", "crowding": "A fragment's binding weakens as in DFT's layers of it, or of one with the same two or more atoms other than H, and steeply beyond the densest, which a small cell can make too sharp for a large ligand. Any other, and NH3, is raised by the layer's spreading pressure times its van der Waals footprint, and if it's volatile by at most its binding. Any attraction in DFT's layers is left out, unless single atoms gather into islands. A gas with a calculated vapour pressure counts as volatile above 1e-4 Pa, a sharp switch that can itself start or stop the growth. Only this cycle's own layers lend their curves, so another cycle on this face may crowd the same fragment differently. A molecule that may lie on top of the layer takes almost no room, so one that evaporates slowly can pile up past a layer. A metal complex's saddle is raised as its reactants are, and any other by the mean of its two sides. There are no hydrogen bonds between unlike species, so NH3 and H2O are hindered too much. In 5678 of our rev-vdW-DF2 calculations of a fragment or a saddle in a layer of another, made after this rule was chosen, the mean rise was 0.52 eV, and 0.80 eV by this rule, whose mean error was 0.50 eV (77% of the rises' mean size). 40% of those layers were of O, CO, Cl or F, and 75% on pure metals. A full layer can jam, since a step's products need their whole size in it, which can give a false lack of growth. Growth can be very sensitive to those sizes: making one residue 7% smaller cut one cycle's a hundredfold, and giving fragments that differ only in H their own sizes, in place of one, moved some onsets by over 200 K, in several functionals alike. The model also assumes that H crowds only H, that bare metal atoms crowd only each other, that a co-reactant's own O, N, halogen, Si, B, Al or Zn species crowd only each other (but for O beside a halide or oxide precursor), and that all the rest crowd each other. In DFT's layers those groups do crowd each other. The assumption stands in for a real layer's defects and for reactions on top of it, so the groups' amounts can add up to more than a real face holds. One further run has a single group. Where a layer was calculated in two cells, and its lone fragment binds more strongly in the wider one than in the narrower, that gain is left out, as is any smaller repulsion."}, "checks_against_measurements": ["This model missed our pass mark against published processes (70% of each outcome right, and temperatures within 50 K, better than guessing their median and 75% in order). So did an earlier version, whose cases guided its changes. It ran at its own doses, on flat faces, and is fitted to no case, but wasn't built blind to any. Growth counted, self-limited or not, at any temperature that the paper tried, unless one foreign solid stayed favoured. The figures are rev-vdW-DF2's. Its new cases are too few for a pass. Of 6 processes that grew the metal, it grew it in 3, but all of those are just old cases with one more dose. In 6 that grew an oxide or a nitride, it grew no metal, but nothing else either. For 7 precursors, its temperatures of decomposition were a mean 219 K from the published ones (42% of the absolute temperature; +162 K with its sign), or 120 K (23%; +40 K) if their carbon can become graphite, against 85 K for guessing their median. Many of the published ones are only upper bounds, and one is disputed. On the old cases, which are no test of the changes, it grew the metal in 19 of the 24 that did (RPBE in 4, and rev-vdW-DF2 in 2 if every adsorbate crowds every other), and wrongly in 3 of the 11 that didn't. It was off by 78 K (16%; +58 K) in 18 lowest reported temperatures of growth, against 47 K for guessing, and by 267 K (50%; +255 K) in 8 of decomposition, or 126 K (24%; +37 K) with graphite, against 86 K. Temperatures outside 50 to 650 °C count as those ends, and without graphite 9 of the 15 precursors didn't decompose below 650 °C. Most of the processes that grew the metal burn the ligands of Ru, Rh or Ir, and none confirms the model's growth from a chloride, or of a silicide or an aluminide.", "Against the tabulated enthalpies of 26 whole reactions of 12 precursors (halides, carbonyls and RuO₄), for each molecule of precursor, the mean absolute error was 1.57 eV (47% of the mean size) in rev-vdW-DF2, 1.59 (47%) in r²SCAN+rVV10, 1.94 (57%) in optB88-vdW and 1.76 (52%) in RPBE. Every one was too far uphill in every method, so the methods' spread doesn't show this error. VASP repeated three of them in all but RPBE, and was a further 0.05 to 0.36 eV uphill (2% to 13% of the error). In rev-vdW-DF2, 93 differences between them of over 0.3 eV (5.1 on average) were 15% off, and 95% had the right sign. So rev-vdW-DF2 missed our pass mark (0.5 eV and 15%). For 3 that burn two precursors' ligands, the mean absolute error was 5.53 eV (8.9% of the mean size) in rev-vdW-DF2, 4.46 (7.1%) in r²SCAN+rVV10, 5.67 (9.1%) in optB88-vdW and 4.88 (7.8%) in RPBE. So rev-vdW-DF2 missed our pass mark (the same).", "Against 15 barriers of small molecules on Ru, Rh, Ir and NiAl, derived from measurements (three are those of functionals that match molecular beams, one of them RPBE), the mean absolute error was 0.41 eV (46% of the mean size) in rev-vdW-DF2, 0.50 (55%) in r²SCAN+rVV10, 0.35 (39%) in optB88-vdW and 0.16 (18%) in RPBE. On average rev-vdW-DF2 put the 7 from the gas 0.56 eV (77%) too low, the 5 splittings on the surface 0.29 eV (31%) too low and the 3 recombinations 0.28 eV (22%) too high. In rev-vdW-DF2, 29 differences between them of over 0.2 eV (0.87 on average) were 58% off, and 86% had the right sign. So rev-vdW-DF2 missed our pass mark (0.2 eV and 25%, with differences under 50% off and 85% right in sign). RPBE met it. Trends between faces are barely tested. No measured case had a halogen, a precursor or a large ligand, or was on Mo or a silicide.", "Against 9 binding energies of H, O and small molecules on Ru, Rh and Ir, derived from measurements, the mean absolute error was 0.33 eV (29% of the mean size) in rev-vdW-DF2, 0.49 (43%) in r²SCAN+rVV10, 0.33 (29%) in optB88-vdW and 0.29 (25%) in RPBE. In rev-vdW-DF2, all of them were too strong. RPBE's error is mostly that of NH₃ and two alkanes, which it binds too weakly or not at all. In rev-vdW-DF2, 7 differences between them of over 0.2 eV (0.61 on average) were 25% off, and 100% had the right sign. So rev-vdW-DF2 missed our pass mark (0.2 eV and 25%, with differences under 50% off and 85% right in sign). Trends between faces are barely tested. No measured case had a halogen, a precursor or a large ligand, or was on Mo or a compound."], "this_network": {"fragments": 84, "steps": {"with a saddle": 113, "with no saddle on their lowest proposed path": 2, "with an estimated top": 2}, "layers": 13}, "how_steps_are_given": "Each functional's list is the reaction energy and the barrier (electronic, in eV), and log10 of the rate constant per second at 200, 300 and 400 °C. All are for the bare face, and count from reactants that lie apart, so crowding changes them. A rate is the constant times each reactant's coverage, and a landing's is for one site at its dose's pressure. The bonds and the prefactor are rev-vdW-DF2's, and the prefactor goes with the electronic barrier at 300 °C. The lists of fastest steps rank only scissions, chosen transfers and desorption, and not additions or most other reverse steps, which may be faster.", "cycle": {"simulation": "rev-vdW-DF2's at 400 °C", "outcome": "self-limited growth", "its last cycle's balance for each Ru atom, to two figures, without traces but with side reactions, which an endless supply of gas can make huge": "Ru(C6H6)(tmm)(g) + 2.4e+06 HCOOH(g) → Ru(s) + 0.43 C6H6(g) + 2.3e+06 CO2(g) + 110000 CO(g) + 2.3e+06 H2(g) + 110000 H2O(g)", "route": "One closed route along that cycle's net flows, for one unit of Ru. Others run beside it, so its net reaction needn't be the balance.", "net": {"reaction": "Ru(C6H6)(tmm)(g) + 10 HCOOH(g) → Ru(s) + 20 CO(g) + 16 H2(g)", "electronic energy, and free energy at 200, 300 and 400 °C with each gas at 1 bar, in eV": {"rev-vdW-DF2": [23.1, 2.32, -1.14, -4.63], "r²SCAN+rVV10": [25.25, 4.47, 1.01, -2.48], "optB88-vdW": [21.37, 0.59, -2.87, -6.36], "RPBE": [19.61, -1.17, -4.63, -8.12]}, "agreement": "The functionals disagree on the sign at 300 °C, where they differ by up to 5.64 eV, or 234% of its mean size.", "by_other_methods": {"about": "Enthalpy at 298 K, partly from measurement. The gases and the solid's free atoms are in each method, in Gaussians, with rev-vdW-DF2's vibrations. The atoms condense by their elements' measured enthalpies of sublimation (CRC Handbook, 2000), and a compound forms from its elements in rev-vdW-DF2. It has no spin–orbit coupling, whose lowering of a heavy atom would put deposition further downhill. No rate or simulation uses it. Against the tabulated enthalpies of 12 reductions of gaseous halides and oxides by H₂, the mean absolute error was 0.46 eV (20% of the mean size) in ωB97M-V, 0.55 (23%) in ωB97M(2) and 0.35 (15%) in CCSD(T). So ωB97M-V missed our pass mark (0.5 eV and 15%). On the 26 reactions by which the slabs' methods were checked, the mean absolute error was 0.72 eV (21% of the mean size) in ωB97M-V, 0.85 (25%) in ωB97M(2) and 0.32 (9.4%) in CCSD(T). On the 3 that burn ligands, the mean absolute error was 1.68 eV (2.7% of the mean size) in ωB97M-V, 1.68 (2.7%) in ωB97M(2) and 0.32 (2.1%) in CCSD(T) (on the 1 that gave a value). No scored case had Rh or Ir.", "enthalpy_at_25_°C_eV": {"CCSD(T)": 12.87, "ωB97M-V": 13.79, "ωB97M(2)": 14.01}}}, "doses": [{"dose": "Ru(C6H6)(tmm)", "sum": "Ru(C6H6)(tmm)(g) → Ru(s) + 10/3 CCHC* + 13/3 H2(g)", "steps": [{"step": "Ru(C6H6)(tmm)(g) → Ru(C6H6)(tmm)*", "rev-vdW-DF2": [-1.74, 0.0, 3.7, 3.7, 3.6], "r²SCAN+rVV10": [-2.09, 0.0, 3.7, 3.7, 3.6], "optB88-vdW": [-1.64, 0.0, 3.7, 3.7, 3.6], "RPBE": [0.19, 0.19, -2.0, -1.5, -1.1]}, {"step": "Ru(C6H6)(tmm)* → Ru(CH2C(CH)CH2)(C6H6)* + H*", "rev-vdW-DF2": [-2.59, 0.62, 7.4, 8.3, 8.9], "r²SCAN+rVV10": [-2.74, 0.66, 7.0, 7.9, 8.6], "optB88-vdW": [-2.54, 0.66, 7.0, 7.9, 8.6], "RPBE": [-2.11, 0.4, 9.7, 10.2, 10.5], "bonds_at_the_saddle": "C–H 1.51 Å", "log10_prefactor": 13.7}, {"step": "Ru(CH2C(CH)CH2)(C6H6)* → Ru(C6H6)* + CH2C(CH)CH2*", "rev-vdW-DF2": [0.04, 0.33, 9.6, 10.2, 10.6], "r²SCAN+rVV10": [-0.04, 0.32, 9.6, 10.2, 10.6], "optB88-vdW": [0.05, 0.33, 9.6, 10.2, 10.6], "RPBE": [-0.12, 0.29, 10.0, 10.5, 10.9], "bonds_at_the_saddle": "Ru–C 2.75 Å", "log10_prefactor": 13.1}, {"step": "Ru(C6H6)* → Ru* + C6H6*", "note": "Its top is the highest of several saddles.", "rev-vdW-DF2": [-0.42, 0.63, 5.4, 6.4, 7.1], "r²SCAN+rVV10": [-0.5, 0.64, 5.3, 6.4, 7.1], "optB88-vdW": [-0.25, 0.75, 4.1, 5.3, 6.2], "RPBE": [0.34, 1.38, -2.7, -0.2, 1.5], "bonds_at_the_saddle": "Ru–C 2.63 Å", "log10_prefactor": 11.9}, {"step": "C6H6* → cyclo[CCHCHCHCHCH]* + H*", "rev-vdW-DF2": [0.28, 0.84, 5.3, 6.6, 7.6], "r²SCAN+rVV10": [0.26, 0.86, 5.0, 6.4, 7.4], "optB88-vdW": [0.35, 0.9, 4.6, 6.1, 7.1], "RPBE": [0.34, 0.89, 4.7, 6.2, 7.2], "bonds_at_the_saddle": "C–H 1.66 Å", "log10_prefactor": 14.0}, {"step": "cyclo[CCHCHCHCHCH]* → cyclo[CCCHCHCHCH]* + H*", "rev-vdW-DF2": [0.42, 1.08, 3.1, 5.0, 6.4], "r²SCAN+rVV10": [0.5, 1.18, 2.1, 4.2, 5.7], "optB88-vdW": [0.29, 0.96, 4.4, 6.1, 7.3], "RPBE": [-0.09, 0.61, 8.2, 9.2, 9.9], "bonds_at_the_saddle": "C–H 1.49 Å", "log10_prefactor": 14.6}, {"step": "cyclo[CCCHCHCHCH]* → CCHCHCHCHC*", "rev-vdW-DF2": [-0.94, 0.79, 5.3, 6.7, 7.7], "r²SCAN+rVV10": [-1.18, 0.81, 5.1, 6.5, 7.5], "optB88-vdW": [-0.72, 0.84, 4.8, 6.3, 7.3], "RPBE": [-0.4, 0.83, 4.9, 6.4, 7.4], "bonds_at_the_saddle": "C–C 2.00 Å", "log10_prefactor": 13.6}, {"step": "CCHCHCHCHC* → CCHCHCCHC* + H*", "rev-vdW-DF2": [-0.29, 0.53, 9.2, 9.9, 10.4], "r²SCAN+rVV10": [-0.29, 0.5, 9.5, 10.2, 10.7], "optB88-vdW": [-0.17, 0.61, 8.3, 9.2, 9.8], "RPBE": [-0.18, 0.64, 8.0, 8.9, 9.6], "bonds_at_the_saddle": "C–H 1.56 Å", "log10_prefactor": 14.5}, {"step": "CCHCHCCHC* → CCHCHC* + CHC*", "rev-vdW-DF2": [-0.03, 1.11, 2.3, 4.3, 5.7], "r²SCAN+rVV10": [-0.11, 1.12, 2.2, 4.2, 5.6], "optB88-vdW": [0.01, 1.16, 1.7, 3.8, 5.3], "RPBE": [-0.05, 1.13, 2.1, 4.1, 5.6], "bonds_at_the_saddle": "C–C 1.89 Å", "log10_prefactor": 14.0}, {"step": "CH2C(CH)CH2* → CH2C(C)CH2* + H*", "rev-vdW-DF2": [-0.33, 0.27, 11.1, 11.5, 11.8], "r²SCAN+rVV10": [-0.38, 0.26, 11.2, 11.6, 11.8], "optB88-vdW": [-0.29, 0.3, 10.7, 11.2, 11.5], "RPBE": [-0.29, 0.3, 10.7, 11.2, 11.5], "bonds_at_the_saddle": "C–H 1.59 Å", "log10_prefactor": 13.8}, {"step": "CH2C(C)CH2* → CH2C(C)CH* + H*", "rev-vdW-DF2": [0.1, 0.64, 7.6, 8.6, 9.3], "r²SCAN+rVV10": [0.06, 0.63, 7.7, 8.7, 9.4], "optB88-vdW": [0.21, 0.74, 6.5, 7.7, 8.5], "RPBE": [0.19, 0.72, 6.8, 7.9, 8.7], "bonds_at_the_saddle": "C–H 1.65 Å", "log10_prefactor": 14.2}, {"step": "CH2C(C)CH* → CH2CC* + CH*", "times": "1/3", "rev-vdW-DF2": [-0.5, 0.8, 5.6, 7.0, 8.0], "r²SCAN+rVV10": [-0.6, 0.85, 5.0, 6.5, 7.6], "optB88-vdW": [-0.48, 0.77, 5.9, 7.2, 8.2], "RPBE": [-0.49, 0.66, 7.0, 8.2, 9.0], "bonds_at_the_saddle": "C–C 1.87 Å", "log10_prefactor": 14.0}, {"step": "CH2C(C)CH* → CH2C(C)C* + H*", "times": "2/3", "rev-vdW-DF2": [0.2, 0.74, 6.7, 7.8, 8.6], "r²SCAN+rVV10": [0.14, 0.72, 6.9, 8.0, 8.8], "optB88-vdW": [0.31, 0.85, 5.5, 6.8, 7.8], "RPBE": [0.33, 0.88, 5.2, 6.6, 7.6], "bonds_at_the_saddle": "C–H 1.65 Å", "log10_prefactor": 14.3}, {"step": "CH2C(C)C* → CH2CC* + C*", "times": "2/3", "rev-vdW-DF2": [-0.64, 0.5, 8.3, 9.3, 9.9], "r²SCAN+rVV10": [-0.77, 0.55, 7.8, 8.8, 9.5], "optB88-vdW": [-0.68, 0.42, 9.2, 10.0, 10.5], "RPBE": [-0.7, 0.29, 10.6, 11.1, 11.5], "bonds_at_the_saddle": "C–C 1.89 Å", "log10_prefactor": 13.7}, {"step": "CCHCHC* → CHCHC* + C*", "rev-vdW-DF2": [0.28, 1.3, -0.4, 1.9, 3.6], "r²SCAN+rVV10": [0.14, 1.3, -0.4, 2.0, 3.6], "optB88-vdW": [0.3, 1.33, -0.7, 1.7, 3.4], "RPBE": [0.34, 1.35, -1.0, 1.5, 3.2], "bonds_at_the_saddle": "C–C 2.00 Å", "log10_prefactor": 13.4}, {"step": "CHCHC* → CCHC* + H*", "rev-vdW-DF2": [0.09, 0.65, 7.6, 8.6, 9.3], "r²SCAN+rVV10": [0.06, 0.66, 7.5, 8.5, 9.2], "optB88-vdW": [0.17, 0.73, 6.7, 7.9, 8.7], "RPBE": [0.14, 0.7, 7.0, 8.1, 8.9], "bonds_at_the_saddle": "C–H 1.67 Å", "log10_prefactor": 14.3}, {"step": "CH2CC* → CH2C* + C*", "rev-vdW-DF2": [-0.57, 1.02, 2.2, 4.1, 5.4], "r²SCAN+rVV10": [-0.69, 1.01, 2.3, 4.1, 5.4], "optB88-vdW": [-0.57, 1.03, 2.1, 4.0, 5.3], "RPBE": [-0.53, 1.03, 2.1, 4.0, 5.3], "bonds_at_the_saddle": "C–C 2.02 Å", "log10_prefactor": 13.1}, {"step": "CH2C* → CHC* + H*", "rev-vdW-DF2": [-0.1, 0.81, 6.2, 7.5, 8.4], "r²SCAN+rVV10": [-0.18, 0.77, 6.6, 7.8, 8.7], "optB88-vdW": [0.03, 0.94, 4.8, 6.3, 7.4], "RPBE": [0.05, 0.93, 4.9, 6.4, 7.4], "bonds_at_the_saddle": "C–H 1.48 Å", "log10_prefactor": 14.6}, {"step": "CH* + C* → CHC*", "times": "1/3", "rev-vdW-DF2": [0.3, 1.35, -1.4, 1.1, 2.9], "r²SCAN+rVV10": [0.41, 1.48, -2.8, 0.0, 1.9], "optB88-vdW": [0.32, 1.36, -1.5, 1.1, 2.8], "RPBE": [0.26, 1.31, -0.9, 1.5, 3.2], "bonds_at_the_saddle": "C–C 2.12 Å", "log10_prefactor": 13.0}, {"step": "CHC* + C* → CCHC*", "times": "7/3", "rev-vdW-DF2": [0.33, 1.23, 0.0, 2.3, 3.9], "r²SCAN+rVV10": [0.47, 1.34, -1.1, 1.4, 3.1], "optB88-vdW": [0.3, 1.25, -0.1, 2.2, 3.8], "RPBE": [0.27, 1.23, 0.1, 2.3, 3.9], "bonds_at_the_saddle": "C–C 1.90 Å", "log10_prefactor": 13.1}, {"step": "2 H* → H2*, with no saddle by assumption", "times": "13/3", "note": "Many starts of H2* fell apart as they relaxed on the learned potential PET-MAD, so the simulation lets it split and rejoin with no saddle, beside any path that has one. DFT didn't test that.", "reaction_energy_eV": {"rev-vdW-DF2": 0.71, "r²SCAN+rVV10": 0.77, "optB88-vdW": 0.67, "RPBE": 0.66}}, {"step": "H2* → H2(g)", "times": "13/3", "rev-vdW-DF2": [0.52, 0.52, 9.1, 9.9, 10.5], "r²SCAN+rVV10": [0.69, 0.69, 7.3, 8.5, 9.3], "optB88-vdW": [0.44, 0.44, 9.9, 10.6, 11.1], "RPBE": [0.28, 0.28, 11.6, 12.0, 12.3], "log10_prefactor": 14.5}, {"step": "Ru* → Ru(s)", "reaction_energy_eV": {"rev-vdW-DF2": -1.34, "r²SCAN+rVV10": -1.37, "optB88-vdW": -1.26, "RPBE": -1.24}}]}, {"dose": "HCOOH", "sum": "10 HCOOH(g) + 10/3 CCHC* → 20 CO(g) + 35/3 H2(g)", "steps": [{"step": "HCOOH(g) → HCOOH*", "times": "10", "rev-vdW-DF2": [-0.84, 0.0, 5.1, 5.0, 5.0], "r²SCAN+rVV10": [-1.02, 0.0, 5.1, 5.0, 5.0], "optB88-vdW": [-0.86, 0.0, 5.1, 5.0, 5.0], "RPBE": [-0.19, 0.0, 3.1, 2.9, 2.8]}, {"step": "HCOOH* → COOH* + H*", "times": "10", "rev-vdW-DF2": [-0.73, 0.22, 10.9, 11.1, 11.2], "r²SCAN+rVV10": [-0.86, 0.06, 12.6, 12.6, 12.5], "optB88-vdW": [-0.64, 0.34, 9.6, 10.1, 10.4], "RPBE": [-0.55, 0.55, 7.4, 8.3, 8.8], "bonds_at_the_saddle": "C–H 1.35 Å", "log10_prefactor": 13.1}, {"step": "CCHC* → CHC* + C*", "times": "10/3", "rev-vdW-DF2": [-0.33, 0.91, 4.3, 5.9, 7.1], "r²SCAN+rVV10": [-0.47, 0.86, 4.7, 6.3, 7.4], "optB88-vdW": [-0.3, 0.95, 3.9, 5.6, 6.8], "RPBE": [-0.27, 0.96, 3.7, 5.5, 6.7], "bonds_at_the_saddle": "C–C 1.90 Å", "log10_prefactor": 13.9}, {"step": "COOH* → CO* + OH*", "times": "10", "rev-vdW-DF2": [-0.81, 0.45, 9.2, 10.0, 10.6], "r²SCAN+rVV10": [-0.89, 0.49, 8.8, 9.7, 10.3], "optB88-vdW": [-0.85, 0.4, 9.7, 10.4, 10.9], "RPBE": [-0.79, 0.43, 9.4, 10.2, 10.7], "bonds_at_the_saddle": "C–O 1.69 Å", "log10_prefactor": 14.0}, {"step": "CO* → CO(g)", "times": "20", "rev-vdW-DF2": [2.03, 2.03, -5.3, -1.7, 0.8], "r²SCAN+rVV10": [2.22, 2.22, -7.3, -3.4, -0.6], "optB88-vdW": [1.99, 1.99, -4.8, -1.3, 1.1], "RPBE": [1.65, 1.65, 1.7, 3.7], "log10_prefactor": 16.2}, {"step": "OH* + C* → COH*", "times": "10", "rev-vdW-DF2": [0.27, 1.41, -2.0, 0.6, 2.5], "r²SCAN+rVV10": [0.45, 1.58, -3.8, -0.8], "optB88-vdW": [0.27, 1.4, -1.9, 0.7, 2.5], "RPBE": [0.01, 1.25, -0.2, 2.1, 3.7], "bonds_at_the_saddle": "C–O 2.02 Å", "log10_prefactor": 13.0}, {"step": "COH* → CO* + H*", "times": "10", "rev-vdW-DF2": [-0.74, 1.0, 3.8, 5.4, 6.5], "r²SCAN+rVV10": [-0.82, 1.03, 3.5, 5.1, 6.2], "optB88-vdW": [-0.79, 1.05, 3.3, 4.9, 6.1], "RPBE": [-0.88, 1.12, 2.5, 4.3, 5.5], "bonds_at_the_saddle": "O–H 1.31 Å", "log10_prefactor": 14.2}, {"step": "CHC* + H* → C2H2*", "times": "10/3", "rev-vdW-DF2": [0.07, 0.75, 5.4, 6.8, 7.8], "r²SCAN+rVV10": [0.15, 0.8, 4.9, 6.4, 7.5], "optB88-vdW": [0.02, 0.75, 5.4, 6.9, 7.8], "RPBE": [0.01, 0.74, 5.5, 6.9, 7.9], "bonds_at_the_saddle": "C–H 1.59 Å", "log10_prefactor": 13.4}, {"step": "C2H2* → 2 CH*", "times": "10/3", "rev-vdW-DF2": [-0.42, 0.8, 4.8, 6.2, 7.2], "r²SCAN+rVV10": [-0.53, 0.82, 4.5, 6.0, 7.0], "optB88-vdW": [-0.45, 0.78, 5.0, 6.3, 7.3], "RPBE": [-0.38, 0.79, 4.9, 6.3, 7.3], "bonds_at_the_saddle": "C–C 2.09 Å", "log10_prefactor": 13.2}, {"step": "CH* → C* + H*", "times": "20/3", "rev-vdW-DF2": [0.05, 0.84, 5.2, 6.6, 7.6], "r²SCAN+rVV10": [-0.04, 0.82, 5.4, 6.8, 7.8], "optB88-vdW": [0.11, 0.9, 4.6, 6.1, 7.2], "RPBE": [0.12, 0.9, 4.7, 6.2, 7.2], "bonds_at_the_saddle": "C–H 1.62 Å", "log10_prefactor": 14.1}, {"step": "2 H* → H2*", "times": "35/3", "rev-vdW-DF2": [0.71, 0.75, 5.9, 7.5, 8.5], "r²SCAN+rVV10": [0.77, 0.79, 5.4, 7.0, 8.2], "optB88-vdW": [0.67, 0.72, 6.4, 7.9, 8.9], "RPBE": [0.66, 0.7, 6.5, 7.9, 9.0], "bonds_at_the_saddle": "H–H 1.18 Å", "log10_prefactor": 14.1}, {"step": "H2* → H2(g)", "times": "35/3", "values": "as above"}]}]}, "competing_reactions": {"fastest_steps_of_each_reactant_and_ligand": {"Ru(C6H6)(tmm)*": [{"step": "Ru(C6H6)(tmm)* → Ru(CH2C(CH)CH2)(C6H6)* + H*", "values": "as above"}, {"step": "Ru(C6H6)(tmm)* → Ru(cyclo[CCHCHCHCHCH])(tmm)* + H*", "rev-vdW-DF2": [-3.18, 0.7, 6.6, 7.6, 8.3], "r²SCAN+rVV10": [-3.56, 0.69, 6.6, 7.7, 8.4], "optB88-vdW": [-2.86, 0.78, 5.7, 6.9, 7.7], "RPBE": [-1.95, 0.75, 6.0, 7.2, 8.0], "bonds_at_the_saddle": "C–H 1.60 Å", "log10_prefactor": 13.7}, {"step": "Ru(C6H6)(tmm)* → Ru(tmm)* + C6H6*", "note": "Its top isn't a converged saddle, but is held where a learned potential's was.", "rev-vdW-DF2": [-2.85, -0.3, 1.8, 3.3], "r²SCAN+rVV10": [-3.17, 1.17, 0.1, 2.2, 3.6], "optB88-vdW": [-2.63, 1.16, 0.2, 2.2, 3.6], "RPBE": [-1.77, 1.18, 0.0, 2.0, 3.5], "log10_prefactor": 12.4}, {"step": "Ru(C6H6)(tmm)* → Ru(C6H6)(tmm)(g)", "rev-vdW-DF2": [1.74, 1.74, -1.8, 1.4, 3.5], "r²SCAN+rVV10": [2.09, 2.09, -5.6, -1.8, 0.9], "optB88-vdW": [1.64, 1.64, -0.8, 2.2, 4.3], "RPBE": [-0.19, 0.0, 13.0, 13.1, 13.1], "log10_prefactor": 16.6}], "HCOOH*": [{"step": "HCOOH* → HCOO* + H*", "rev-vdW-DF2": [-1.07, 0.31, 11.7, 12.0, 12.2], "r²SCAN+rVV10": [-1.23, 0.32, 11.6, 11.9, 12.1], "optB88-vdW": [-1.06, 0.33, 11.6, 11.9, 12.1], "RPBE": [-0.86, 0.39, 10.9, 11.4, 11.7], "bonds_at_the_saddle": "O–H 1.45 Å", "log10_prefactor": 14.7}, {"step": "HCOOH* → COOH* + H*", "values": "as above"}, {"step": "HCOOH* → HCO* + OH*", "rev-vdW-DF2": [-0.51, 0.26, 9.7, 10.1, 10.4], "r²SCAN+rVV10": [-0.65, 0.23, 10.1, 10.4, 10.7], "optB88-vdW": [-0.46, 0.25, 9.8, 10.2, 10.5], "RPBE": [-0.05, 0.57, 6.5, 7.4, 8.1], "bonds_at_the_saddle": "C–O 1.95 Å", "log10_prefactor": 12.4}, {"step": "HCOOH* → HCOOH(g)", "rev-vdW-DF2": [0.84, 0.84, 8.0, 9.4, 10.4], "r²SCAN+rVV10": [1.02, 1.02, 6.1, 7.8, 9.0], "optB88-vdW": [0.86, 0.86, 7.7, 9.2, 10.2], "RPBE": [0.19, 0.19, 13.0, 13.1, 13.1], "log10_prefactor": 16.8}], "tmm*": [{"step": "tmm* → CH2C(CH)CH2* + H*", "rev-vdW-DF2": [0.2, 0.77, 6.4, 7.6, 8.4], "r²SCAN+rVV10": [0.14, 0.75, 6.6, 7.7, 8.5], "optB88-vdW": [0.34, 0.91, 5.0, 6.4, 7.4], "RPBE": [0.33, 0.88, 5.2, 6.6, 7.6], "bonds_at_the_saddle": "C–H 1.60 Å", "log10_prefactor": 14.4}], "C6H6*": [{"step": "C6H6* → cyclo[CCHCHCHCHCH]* + H*", "values": "as above"}, {"step": "C6H6* → C6H6(g)", "rev-vdW-DF2": [2.45, 2.45, -9.6, -5.1, -1.9], "r²SCAN+rVV10": [2.83, 2.83, -13.7, -8.5, -4.8], "optB88-vdW": [2.2, 2.2, -7.0, -2.9, -0.1], "RPBE": [0.64, 0.64, 9.6, 10.8, 11.6], "log10_prefactor": 16.4}]}, "the_precursor_alone": {"about": "One dose and purge of the precursor on the clean face at 400 °C, in rev-vdW-DF2's simulation.", "gases_given_off_less_taken_up_per_nm2": {"H2(g)": 7.4, "Ru(C6H6)(tmm)(g)": -2.1, "C6H6(g)": 0.92}, "left_on_each_nm2": {"CCHC*": 5.3}, "one_of_its_routes": "Ru(C6H6)(tmm)(g) → Ru(s) + C6H6(g) + 4/3 CCHC* + 7/3 H2(g)", "steps": [{"step": "Ru(C6H6)(tmm)(g) → Ru(C6H6)(tmm)*", "values": "as above"}, {"step": "Ru(C6H6)(tmm)* → Ru(CH2C(CH)CH2)(C6H6)* + H*", "values": "as above"}, {"step": "Ru(CH2C(CH)CH2)(C6H6)* → Ru(C6H6)* + CH2C(CH)CH2*", "values": "as above"}, {"step": "Ru(C6H6)* → Ru* + C6H6*", "values": "as above"}, {"step": "C6H6* → C6H6(g)", "values": "as above"}, {"step": "CH2C(CH)CH2* → CH2C(C)CH2* + H*", "values": "as above"}, {"step": "CH2C(C)CH2* → CH2C(C)CH* + H*", "values": "as above"}, {"step": "CH2C(C)CH* → CH2CC* + CH*", "times": "1/3", "values": "as above"}, {"step": "CH2C(C)CH* → CH2C(C)C* + H*", "times": "2/3", "values": "as above"}, {"step": "CH2C(C)C* → CH2CC* + C*", "times": "2/3", "values": "as above"}, {"step": "CH2CC* → CH2C* + C*", "values": "as above"}, {"step": "CH2C* → CHC* + H*", "values": "as above"}, {"step": "CH* + C* → CHC*", "times": "1/3", "values": "as above"}, {"step": "CHC* + C* → CCHC*", "times": "4/3", "values": "as above"}, {"step": "2 H* → H2*, with no saddle by assumption", "times": "7/3", "values": "as above"}, {"step": "H2* → H2(g)", "times": "7/3", "values": "as above"}, {"step": "Ru* → Ru(s)", "values": "as above"}]}, "by_thermodynamics": {"about": "Each reactant's most favourable overall reaction by itself or with the film, whatever its rate, among the calculated solids and this network's gases, by rev-vdW-DF2's free energy at 300 °C.", "Ru(C6H6)(tmm)": {"reaction": "Ru(C6H6)(tmm)(g) → Ru(s) + 7 C(s) + 3 CH4(g)", "electronic energy, and free energy at 200, 300 and 400 °C with each gas at 1 bar, in eV": {"rev-vdW-DF2": [-5.36, -6.56, -6.78, -6.99], "r²SCAN+rVV10": [-5.51, -6.7, -6.93, -7.14], "optB88-vdW": [-5.46, -6.66, -6.89, -7.1], "RPBE": [-4.43, -5.63, -5.85, -6.06]}, "agreement": "The functionals agree on the sign at 300 °C, where they differ by up to 1.08 eV, or 16% of its mean size."}, "HCOOH": {"reaction": "HCOOH(g) → 3/4 CO2(g) + 1/4 CH4(g) + 1/2 H2O(g)", "electronic energy, and free energy at 200, 300 and 400 °C with each gas at 1 bar, in eV": {"rev-vdW-DF2": [-0.48, -0.78, -0.84, -0.9], "r²SCAN+rVV10": [-0.51, -0.81, -0.87, -0.93], "optB88-vdW": [-0.5, -0.8, -0.86, -0.92], "RPBE": [-0.62, -0.92, -0.98, -1.04]}, "agreement": "The functionals agree on the sign at 300 °C, where they differ by up to 0.14 eV, or 16% of its mean size."}}, "decomposition_in_the_gas": {"method": "Single points in Gaussian bases in our DFT code, on PBE0-D3(BJ) structures, for the single steps that a search with the learned potential OrbMol-v2 found likeliest. Saddles have transition-state theory's rates, and bonds that break without one a ceiling, from rejoining at every collision. The rates are for 10 Pa of the vapour in 100 Pa of N2, and are forward ones alone, so less is lost where the products rejoin. Surfaces, chains and routes of several steps aren't counted, and can be far faster. Against 5 measured rates of silanes' and aluminium alkyls' eliminations at high pressure, the rates were off by a mean factor of 18.1 in ωB97M-V, 19.8 in PBE0-D3(BJ) and 86.0 in r²SCAN-D4. As free-energy barriers, in ωB97M-V, 8 differences between them of over 0.2 eV (0.68 on average) were 29% off, and 100% had the right sign. So ωB97M-V missed our pass mark (tenfold, with differences under 50% off and 85% right in sign). No transition metal's rate was checked, nor the slowing at low pressure. These rates aren't in the simulation.", "Ru(C6H6)(tmm)": {"fastest_at_400_°C": "Ru(C6H6)(tmm) → Ru(tmm) + C6H6", "doubts": ["Some of these results are doubtful; see the notes after them."], "log10 of a ceiling on the calculated channels' forward rate per second at 200, 300 and 400 °C": {"ωB97M-V": [-11.8, -6.5, -2.8], "PBE0-D3(BJ)": [-12.4, -7.0, -3.2], "r²SCAN-D4": [-13.9, -8.2, -4.2], "ωB97M(2)": [-18.7, -12.2, -7.6], "CCSD(T)": [-16.1, -10.0, -5.8]}, "notes_on_the_results": {"doubts": ["ωB97M-V's energy of Ru(C6H6)(tmm) → Ru(tmm) + C6H6 is 39 kJ/mol below CCSD(T)'s 324 (both electronic), so the main value is unsure.", "The energy of Ru(C6H6)(tmm) → Ru(tmm) + C6H6 by ωB97M(2) lies 44 kJ/mol outside the other functionals' 285 to 304 (all electronic). Either side may be wrong."]}}, "HCOOH": {"fastest_at_400_°C": "HCOOH → H2O + CO", "log10 of the calculated channels' forward rate per second at 200, 300 and 400 °C": {"ωB97M-V": [-18.4, -13.1, -9.4], "PBE0-D3(BJ)": [-18.0, -12.8, -9.1], "r²SCAN-D4": [-16.7, -11.7, -8.2], "ωB97M(2)": [-18.3, -13.0, -9.3], "CCSD(T)": [-18.4, -13.1, -9.3]}}}}, "simulated_growth": {"about": "Simulated every 25 °C. Growth is the metal's atoms a nm² in the last cycle, and counts from 0.15. It's unlimited, as in chemical vapour deposition, if it's over 30 or if a dose of the precursor by itself still deposits over a quarter as much after 200 to 1,900 s of it, on the shared steps, which lack any traps or routes that this cycle's add. That deposit may then still be changing, by tenfold or more. What one reactant deposits otherwise is named at about that share, and etching is a net loss of the metal. Such rates assume an endless supply of gas. Self-limited growth needn't be saturated, since the cycle may clear the residues that stop a reactant by itself. A window is where growth is self-limited, the metal's share of the deposit is within 9 at.% of the film's, the precursor doesn't go on depositing with its residues, and no foreign solid is named. One is named only if it's favoured at the end of every dose (in unlimited growth, of the precursor's), among the elements and the incomplete set of compounds, nearly all binary, that were calculated. The face also has to hold over one atom a nm² of each of its foreign elements, even if only in whole ligands, so a solid may be favoured within a window too. Of several, the one that gains most for each of its atoms is named, though another may be more stable. All four functionals put every checked deposition from a halide, a carbonyl or RuO4 too far uphill, by about half of its enthalpy's mean size, so a lack of growth, or etching, may be false even where they agree.", "doubt": "The precursor's carbon has no sink in the model's main runs, so any that stays shuts the face, and limits the growth by assumption. A lack of deposition by the precursor alone, or a window's upper end, is therefore no sign that it's stable. In the other limit, if its carbon can also become graphite with no barrier, which may be too easy, the precursor alone first goes on depositing at 275 °C in rev-vdW-DF2. Only bare C atoms and chains become graphite, so any other fragments can jam the face, and delay that by over 100 K. Whether rev-vdW-DF2 has a window rests on which adsorbates are assumed to crowd each other.", "rev-vdW-DF2": {"outcomes": {"50 to 275 °C": "no growth of Ru, with solid C favoured", "300 to 350 °C": "self-limited growth, with solid C favoured", "375 to 650 °C": "self-limited growth"}, "°C": [100, 150, 200, 250, 300, 350, 400], "Ru in a cycle": [0, 0, 0, 0, 0.2, 2.0, 2.1], "Ru from the precursor alone, with no sink for its carbon": [0, 0, 0, 0, 0, 0, 0], "Ru from the precursor alone, if its residues can form solids, and its carbon graphite, with no barrier": [0, 0, 0.0085, 0, 5.3, 26, 970], "C left in broken ligands by its first dose": [14, 14, 14, 15, 15, 16, 16], "at_275_°C_where_the_cycles_give_no_growth": {"left_on_each_nm2": {"O*": 9.9, "CCHC*": 4.2, "CCHCHC*": 0.41, "CH2CC*": 0.4}, "most_limiting_step": "CO* → CO(g), in the dose and purge of HCOOH. Its barrier on the bare face is 2.03 eV. Made ten times faster both ways, it raises the growth a few cycles later from 0.019 to 0.15, the most of 40 tried that pile up no residue. Over the last 20 of 200 more cycles the mean growth is 0.15 with that haste, and 0.019 without."}}, "r²SCAN+rVV10": {"outcomes": {"50 to 300 °C": "no growth of Ru, with solid C favoured", "325 to 375 °C": "self-limited growth, with solid C favoured", "400 to 650 °C": "self-limited growth"}, "°C": [100, 150, 200, 250, 300, 350, 400], "Ru in a cycle": [0, 0, 0, 0, 0.12, 1.0, 3.2], "Ru from the precursor alone, with no sink for its carbon": [0, 0, 0, 0, 0, 0, 0], "Ru from the precursor alone, if its residues can form solids, and its carbon graphite, with no barrier": [0, 0, 0, 2.9, 4.7, 5.8, 29], "C left in broken ligands by its first dose": [13, 12, 12, 14, 15, 15, 16], "at_300_°C_where_the_cycles_give_no_growth": {"left_on_each_nm2": {"O*": 12, "CCHC*": 4.8, "C*": 0.23, "CCHCHC*": 0.11}, "most_limiting_step": "OH* + C* → COH*, in the dose and purge of HCOOH. Its barrier on the bare face is 1.58 eV. Made ten times faster both ways, it raises the growth a few cycles later from 0.12 to 0.29, the most of 35 tried that pile up no residue. Over the last 20 of 200 more cycles the mean growth is 0.29 with that haste, and 0.12 without."}}, "optB88-vdW": {"outcomes": {"50 to 275 °C": "no growth of Ru, with solid C favoured", "300 to 350 °C": "self-limited growth, with solid C favoured", "375 to 650 °C": "self-limited growth"}, "°C": [100, 150, 200, 250, 300, 350, 400], "Ru in a cycle": [0, 0, 0, 0, 0.2, 2.1, 2.1], "Ru from the precursor alone, with no sink for its carbon": [0, 0, 0, 0, 0, 0, 0], "Ru from the precursor alone, if its residues can form solids, and its carbon graphite, with no barrier": [0, 0, 0, 0, 5.0, 80, 2200], "C left in broken ligands by its first dose": [15, 14, 15, 15, 15, 16, 16], "at_275_°C_where_the_cycles_give_no_growth": {"left_on_each_nm2": {"O*": 10, "CCHC*": 2.9, "CCHCHCCHC*": 0.66, "CCHCHC*": 0.53}, "most_limiting_step": "CO* → CO(g), in the dose and purge of HCOOH. Its barrier on the bare face is 1.99 eV. Made ten times faster both ways, it raises the growth a few cycles later from 0.021 to 0.16, the most of 43 tried that pile up no residue. Over the last 20 of 200 more cycles the mean growth is 0.16 with that haste, and 0.021 without."}}, "RPBE": {"outcomes": {"50 to 650 °C": "no growth of Ru"}, "°C": [100, 150, 200, 250, 300, 350, 400], "Ru in a cycle": [0, 0, 0, 0, 0, 0, 0], "Ru from the precursor alone, with no sink for its carbon": [0, 0, 0, 0, 0, 0, 0], "Ru from the precursor alone, if its residues can form solids, and its carbon graphite, with no barrier": [0, 0, 0, 0, 0, 0, 0], "C left in broken ligands by its first dose": [0, 0, 0, 0, 0.012, 0.025, 0.049], "at_400_°C_where_the_cycles_give_no_growth": {"left_on_each_nm2": {"O*": 6.8}, "most_limiting_step": "Ru(C6H6)(tmm)* → Ru(CH2C(CH)CH2)(C6H6)* + H*, in the dose and purge of Ru(C6H6)(tmm). Its barrier on the bare face is 0.40 eV. Made ten times faster both ways, it raises the growth a few cycles later from 0.005 to 0.046, the most of 40 tried that pile up no residue. Over the last 20 of 200 more cycles the mean growth is 0.046 with that haste, and 0.005 without."}}, "rev-vdW-DF2, if every adsorbate crowds every other": {"50 to 325 °C": "no growth of Ru, with solid C favoured", "350 to 375 °C": "no growth of Ru", "400 °C": "self-limited growth, with solid C favoured", "425 to 550 °C": "no growth of Ru", "575 to 650 °C": "self-limited growth"}}, "one_simulated_cycle": {"about": "Cycle 3 of rev-vdW-DF2's simulation at 400 °C, on each nm². Only the largest amounts are given.", "doses": [{"dose": "Ru(C6H6)(tmm)", "gases_given_off_less_taken_up": {"H2(g)": 7.5, "Ru(C6H6)(tmm)(g)": -2.1, "C6H6(g)": 0.92, "CO(g)": 0.047}, "left_after_its_purge": {"CCHC*": 5.2, "O*": 3.4}}, {"dose": "HCOOH", "gases_given_off_less_taken_up": {"HCOOH(g)": -5200000, "H2(g)": 5000000, "CO2(g)": 5000000, "CO(g)": 230000, "H2O(g)": 230000, "C2H4(g)": 0.0076}, "left_after_its_purge": {"O*": 3.5}}]}, "simulated_window_up_to_400_°C": {"rev-vdW-DF2": "375 to 400 °C", "r²SCAN+rVV10": "400 °C", "optB88-vdW": "375 to 400 °C", "RPBE": "none", "agreement": "The functionals disagree on whether there is one.", "rev-vdW-DF2, if every adsorbate crowds every other": "none", "what the precursor's own deposition leaves of each window if its carbon can also become graphite with no barrier": {"rev-vdW-DF2": "none", "r²SCAN+rVV10": "none", "optB88-vdW": "none"}, "caveat": "Within rev-vdW-DF2's window, a long dose of the precursor by itself favours solid C. It might go on decomposing on that solid, which the model can't show, so a real window may end far lower.", "solids_within_a_cycle": "At 400 °C rev-vdW-DF2 favours solid C after Ru(C6H6)(tmm), by 0.89 eV an atom. The model keeps such atoms on top, for another dose to remove, so a real film may be less pure, or that solid.", "self-limited growth, without the window's other conditions": {"rev-vdW-DF2": "300 to 400 °C", "r²SCAN+rVV10": "325 to 400 °C", "optB88-vdW": "300 to 400 °C", "RPBE": "none"}}}